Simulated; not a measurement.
{"formula": "Ba(SH)2", "space_group": "P-3m1", "property": "phonon spectrum", "method": {"name": "harmonic phonons by finite displacements in r²SCAN+rVV10", "program": "Our DFT code for the forces and phonopy 4.13 for the interpolation, with our own scripts for the force constants and sums", "known_error": "In our tests of r²SCAN, 11 of 136 crystals with a measured structure had an imaginary mode, and in 7 crystals whose lowest mode was at 20i to 73i cm⁻¹, VASP's lay within 9 cm⁻¹ of it."}, "notes": ["The force constants are from frozen waves at 14 distinct wavevectors, on a superlattice that is at least 20 Å across.", "The LO–TO splitting is from Born charges and ε∞ found by perturbation theory in our DFT code with r²SCAN.", "The zone's boundary is listed only where a wave doubles the cell.", "The dispersion's lines are in the reciprocal axes of the conventional cell, and run from Γ up to the wave that doubles the primitive cell. A point with * is interpolated, which is least sure for the lowest branches, and can make a real mode imaginary. At ζ = 0 the longitudinal modes have their shift for that direction.", "A negative frequency is an imaginary one.", "The remaining notes are on the crystal's structure and ground state.", "The gap in r²SCAN+rVV10 is typically 20 to 30% too narrow, by our tests."], "caution": "Some of these results are doubtful; see the notes after them.", "structure": {"cell": {"a": 4.946, "c": 5.799}, "sites": [["Ba", "1a", 0, 0, 0], ["H", "2d", "1/3", "2/3", 0.4728], ["S", "2d", "1/3", "2/3", 0.2412]], "relaxed_in": "r²SCAN+rVV10", "starting_structure": "a calculated one, made by putting other elements into a structure from the Materials Project or the Crystallography Open Database and relaxing it with the learned potential PET-OMat"}, "values": {"has_imaginary_modes": true, "most_imaginary_frequency_cm-1": -27, "most_imaginary_at": "L", "highest_frequency_cm-1": 2675, "optical_frequencies_at_gamma_cm-1": [124, 142, 142, 150, 150, 171, 183, 183, 362, 362, 2672, 2673], "frequencies_at_zone_boundary_cm-1": {"L": [-27, 8, 83, 133, 138, 146, 148, 155, 168, 247, 328, 330, 352, 2671, 2673], "M": [19, 35, 86, 121, 140, 146, 147, 153, 169, 171, 254, 358, 369, 2672, 2672], "A": [22, 22, 44, 134, 134, 152, 152, 153, 179, 280, 280, 301, 301, 2672, 2675]}, "dispersion_cm-1": {"(ζ, 0, 0)": {"ζ = 0": [0, 0, 0, 124, 142, 142, 150, 171, 172, 183, 224, 362, 362, 2672, 2673], "ζ = 1/8*": [7, 14, 34, 123, 140, 143, 151, 152, 182, 188, 233, 359, 363, 2671, 2673], "ζ = 1/4*": [17, 26, 63, 120, 140, 142, 146, 153, 177, 186, 250, 353, 364, 2671, 2673], "ζ = 3/8*": [21, 33, 81, 120, 140, 142, 147, 153, 171, 179, 255, 355, 367, 2671, 2673], "ζ = 1/2": [19, 35, 86, 121, 140, 146, 147, 153, 169, 171, 254, 358, 369, 2672, 2672]}, "(ζ, ζ, 0)": {"ζ = 0": [0, 0, 0, 124, 142, 142, 150, 171, 172, 183, 224, 362, 362, 2672, 2673], "ζ = 1/6": [18, 38, 66, 118, 143, 143, 144, 154, 170, 186, 257, 342, 374, 2671, 2673], "ζ = 1/4*": [14, 57, 79, 119, 141, 142, 150, 152, 156, 174, 276, 324, 391, 2671, 2672], "ζ = 1/3": [-10, 75, 75, 133, 133, 139, 142, 155, 155, 166, 301, 301, 399, 2672, 2672], "ζ = 1/2": [19, 35, 86, 121, 140, 146, 147, 153, 169, 171, 254, 358, 369, 2672, 2672]}, "(0, 0, ζ)": {"ζ = 0": [0, 0, 0, 142, 142, 150, 150, 168, 171, 183, 183, 362, 362, 2672, 2673], "ζ = 1/8*": [8, 8, 17, 139, 139, 152, 152, 163, 174, 193, 193, 360, 360, 2672, 2674], "ζ = 1/4*": [16, 16, 31, 135, 135, 153, 153, 158, 177, 219, 219, 349, 349, 2672, 2674], "ζ = 3/8*": [21, 21, 40, 134, 134, 153, 153, 154, 179, 253, 253, 325, 325, 2672, 2675], "ζ = 1/2": [22, 22, 44, 134, 134, 152, 152, 153, 179, 280, 280, 301, 301, 2672, 2675]}}, "density_of_states": {"bin_width_cm-1": 200, "percent_of_modes": [62, 24, 0, 0, 0, 0, 0, 0, 0, 0, 0, 0, 0, 13], "percent_imaginary": 0.6}, "mean_frequency_cm-1": null, "zero_point_energy_meV_per_atom": null, "vibrational_entropy_J_per_K_mol_atoms": null, "isochoric_heat_capacity_J_per_K_mol_atoms": null}, "ground_state": {"method": "r²SCAN+rVV10", "program": "our DFT code", "energy_above_hull_meV_per_atom": 71, "magnetic_order": "none"}, "notes_on_the_results": {"notes": ["There are imaginary modes at 3 of the 14 wavevectors that were calculated. The lowest calculated mode is 27i cm⁻¹ at L. It has 64% of its kinetic energy on Ba and 36% on S, and moves the atoms mostly perpendicular to c. So the crystal would distort at 0 K, unless zero-point motion prevents it. Heat can make such a structure stable, which harmonic phonons can't show.", "The optical frequencies at Γ are without the shift of the longitudinal modes, which takes none above the highest.", "The sums over the modes don't count as values, since they need every mode to be real. With every imaginary mode, which is 0.6% of all, taken as a real one of the same size, the sums over the zone give a mean frequency of 503 cm⁻¹, a zero-point energy of 93.5 meV per atom, and at 298 K an entropy of 33.0 and a heat capacity of 20.1 J/(K·mol of atoms). The lowest gap in the spectrum runs from 86 to 117 cm⁻¹.", "The remaining notes are on the crystal's structure and ground state.", "The crystal lies 71 meV per atom above another structure of this formula, one from our own calculations in space group P2_1/c."]}, "run_times": {"this_property": ["Our DFT code, r²SCAN+rVV10 single point, 23 runs: from 5 s (5 atoms, 144 k-points) to 11 s (10 atoms, 72 k-points) on 4 vCPUs (AMD EPYC), summing to 3.6 min.", "Our DFT code, r²SCAN+rVV10 single point, 56 runs: from 5 s (15 atoms, 48 k-points) to 43 s (30 atoms, 24 k-points) on 16 vCPUs, summing to 12 min.", "Our DFT code, r²SCAN DFPT permittivity and Born charges with their ground state (5 atoms, 100 k-points, further k-points of its own for the field's response): 9 s on 4 vCPUs (AMD EPYC).", "phonopy, phonon spectrum and thermal properties from given force constants (5 atoms): 2 s on 4 vCPUs (AMD EPYC).", "phonopy, phonon density of states from given force constants (5 atoms): 2 s on 4 vCPUs (AMD EPYC).", "phonopy, phonon dispersion from given force constants (5 atoms): 1 s on 4 vCPUs (AMD EPYC).", "Together these used 3.4 vCPU-hours."]}}